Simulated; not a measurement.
{"formula": "C10H16MnO9S", "space_group": "P2_1", "property": "refractive index and optical absorption", "method": {"name": "r²SCAN+rVV10 by independent particles, moved to HSE06's gap, without excitons, local fields, phonons or spin–orbit coupling", "program": "dft", "known_error": "We have no test on magnets, and in our tests on 54 other crystals with direct gaps over 1.2 eV, it missed the refractive index measured below the gap by 3% on average."}, "notes": ["In a magnet one shift for all transitions is crude, and those within an ion's own shell, which colour many such crystals, are missing. Local fields would lower the index and the absorption most for light polarised perpendicular to its chains.", "The onsets share the error of HSE06's gap. We have no test on such salts of divalent manganese, and in our tests on ten ionic halides without moments, to which it gave 4 to 6 eV, HSE06 was 1.1 to 2.6 eV narrower than the measured band gap.", "Coordinates of k are in the reciprocal axes of the conventional cell.", "The remaining notes are on the crystal's structure and ground state.", "Without a U, the gap in r²SCAN+rVV10 of a compound with moments on an open d shell can be several times too narrow.", "r²SCAN+rVV10 can choose the wrong magnetic order, or give one to a crystal that really has none."], "caution": "The crystal's structure or ground state is in some doubt; see the notes after the results.", "structure": {"cell": {"a": 5.008, "b": 11.23, "c": 11.917, "beta": 95.19}, "sites": [["Mn", "2a", 0.0706, 0.0018, 0.4079], ["H", "2a", 0.0543, 0.3087, 0.8605], ["H", "2a", 0.0779, 0.445, 0.3844], ["H", "2a", 0.1469, 0.5835, 0.404], ["H", "2a", 0.1424, 0.4371, 0.1106], ["H", "2a", 0.2447, 0.8568, 0.9982], ["H", "2a", 0.2518, 0.2152, 0.4132], ["H", "2a", 0.295, 0.8787, 0.8137], ["H", "2a", 0.3683, 0.0382, 0.2277], ["H", "2a", 0.3635, 0.8206, 0.4719], ["H", "2a", 0.4174, 0.2195, 0.7979], ["H", "2a", 0.4117, 0.1258, 0.6779], ["H", "2a", 0.4297, 0.4868, 0.959], ["H", "2a", 0.4833, 0.9243, 0.2897], ["H", "2a", 0.5154, 0.8411, 0.7134], ["H", "2a", 0.5134, 0.1389, 0.4193], ["H", "2a", 0.4583, 0.4296, 0.4783], ["C", "2a", 0.0212, 0.6183, 0.1344], ["C", "2a", 0.0493, 0.7366, 0.1018], ["C", "2a", 0.1067, 0.2588, 0.6648], ["C", "2a", 0.1561, 0.7406, 0.6985], ["C", "2a", 0.1624, 0.5288, 0.0838], ["C", "2a", 0.221, 0.7642, 0.0205], ["C", "2a", 0.2866, 0.1718, 0.7346], ["C", "2a", 0.326, 0.5571, 0.9999], ["C", "2a", 0.3583, 0.6755, 0.9677], ["C", "2a", 0.3776, 0.8039, 0.7702], ["O", "2a", 0.0545, 0.2986, 0.3274], ["O", "2a", 0.1185, 0.7244, 0.3762], ["O", "2a", 0.1373, 0.082, 0.7851], ["O", "2a", 0.1536, 0.5032, 0.44], ["O", "2a", 0.2003, 0.3627, 0.6528], ["O", "2a", 0.1968, 0.635, 0.6658], ["O", "2a", 0.3149, 0.9656, 0.2656], ["O", "2a", 0.3496, 0.1504, 0.4568], ["O", "2a", 0.3601, 0.8959, 0.5123], ["S", "2a", 0.4149, 0.2122, 0.1328]], "relaxed_in": "r²SCAN+rVV10", "starting_structure": "a measured one from the Crystallography Open Database"}, "values": {"refractive_index_at_long_wavelengths": 1.68, "electronic_permittivity": 2.81, "refractive_index_at_589_nm": 1.7, "refractive_index_at_589_nm_by_polarisation": {"at 45° from c": 1.6, "along b": 1.74, "at 40° from a": 1.76}, "birefringence_at_long_wavelengths": 0.143, "birefringence_at_589_nm": 0.162, "abbe_number": 37, "onset_of_direct_absorption_at_1_per_μm_eV": 5.03, "onset_above_band_gap_eV": 0.62, "onset_of_direct_absorption_at_10_per_μm_eV": 5.15, "direct_absorption_at_589_nm_per_μm": 0, "efficiency_of_an_ideal_solar_cell_0.5_μm_thick_by_direct_absorption_percent": 0.0}, "ground_state": {"method": "r²SCAN+rVV10", "program": "dft", "energy_above_hull_meV_per_atom": 142, "magnetic_order": "antiferromagnetic", "kind_of_order_is_decided_in_this_method": false}, "notes_on_the_results": {"notes": ["Every transition is moved up by 1.48 eV, which makes the least direct gap 4.41 eV, as in HSE06. That is also its band gap.", "The transition across r²SCAN+rVV10's least direct gap, at the zone-boundary point k = (0.5, 0, 0), is forbidden or nearly so: its Kane energy 2|p|²/m is under 0.01 eV. The first transition at that point whose mean Kane energy is 1 eV or more lies 2.24 eV higher.", "Direct absorption that is under 1 per μm, but can still matter in a thick piece, begins at the least direct gap of 4.41 eV.", "Some polarisation reaches 1 per μm at 4.88 eV, and at 5.11 eV all of them do, a spread of 0.23 eV. The first polarisation lies at 21° from c and the last at 45° from c, 66° apart. In between, the strongest absorption falls back to 1.2 per μm, at 4.98 eV.", "Up to 11 eV, the mean ε₂, smoothed by 0.1 eV, has 7 peaks, of which the lowest in energy and the most prominent are 1.2 at 5.3 eV, 2.7 at 5.8 eV, 2.4 at 6.7 eV and 1.8 at 8.5 eV.", "The remaining notes are on the crystal's structure and ground state.", "Its volume ends 6% smaller than in the measured structure from which it began. The calculation leaves out thermal and zero-point expansion.", "The magnetic order is undecided, since the lowest states are too close to rank with confidence.", "The gap depends on the order: in r²SCAN+rVV10 and on the same k-points, another state, with a net moment of 5.0 μB per formula unit, has a gap that is 0.06 eV narrower."]}, "run_times": {"this_property": ["HSE06 single point with band energies (74 atoms, 12 k-points, bands at 6 k-points, spin-polarised): 91 s on 32 vCPUs (AMD EPYC).", "r²SCAN+rVV10 single point with independent-particle optics (74 atoms, 72 k-points, 36-point k-mesh for the optics, 310 bands, k·p interpolation between the k-points, spin-polarised): 6.0 min on 16 vCPUs (AMD EPYC).", "r²SCAN+rVV10 single point with independent-particle optics (74 atoms, 72 k-points, 1 k-point for the optics, 111 empty bands, spin-polarised): 5.0 min on 16 vCPUs (AMD EPYC).", "Together these used 3.7 vCPU-hours."]}}